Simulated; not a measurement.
{"formula": "C18H18OSi", "space_group": "P2_1", "property": "orbital make-up of the electronic states", "method": {"name": "r²SCAN+rVV10, with Löwdin's projections of the states", "program": "our DFT code", "known_error": "In our tests on 61 crystals, our DFT code and VASP agreed within 0.05 eV on a centre and 1 point on a share nine times in ten, but another choice of orbitals often changes a share by 10 to 60% of itself, and typically moves a centre by 0.1 eV, or by 0.3 for an early metal's d and 0.7 for a metal's p."}, "notes": ["Our DFT code projects the states on free atoms' orbitals, made orthogonal by Löwdin's method, and our own script averages over energy, so counts and shares are approximate.", "A shell's centre is the mean energy of the middle 80% of its filled states, over all its element's atoms, and its marks are the means around their 10% and 90% points. Its count includes its share of the bonds, so a formally empty shell has one too.", "What a shell has below the lowest energy that is counted, as in the 2s bands of N, O and F, is left out, so its count can be short.", "Energies are from the valence-band top, and states are counted down to −12 eV. A shell may have gaps between its marks, so its centre is a mean and needn't be a level. Weight in a distant band can pull a mark far out, and the centre too.", "The shares of the highest filled and the lowest empty state are means over any states that are degenerate with them. Those within 0.3 eV can differ, since a flatter band nearby can outweigh that state.", "The rest of the states lies in shells that aren't named, such as most elements' outer s, or in no orbital, as between the atoms.", "The remaining notes are on the crystal's structure and ground state.", "In a crystal of molecules, the gap in r²SCAN+rVV10 was typically 35 to 45% narrower than by G₀W₀ in our tests."], "values": {"filled_shells": {"H 1s": {"electrons_per_atom": 0.7, "centre_eV": -5.16, "lower_mark_eV": -9.0, "upper_mark_eV": -2.5}, "Si 3p": {"electrons_per_atom": 1.9, "centre_eV": -3.01, "lower_mark_eV": -6.6, "upper_mark_eV": -1.8}, "C 2p": {"electrons_per_atom": 2.9, "centre_eV": -4.48, "lower_mark_eV": -8.9, "upper_mark_eV": -1.0}, "O 2p": {"electrons_per_atom": 4.2, "centre_eV": -4.49, "lower_mark_eV": -8.0, "upper_mark_eV": -0.9}}, "shares_within_0.3_eV_of_the_valence_band_top_percent": {"C 2p": 85, "O 2p": 12, "H 1s": 2, "the rest": 1}, "shares_within_0.3_eV_of_the_conduction_band_bottom_percent": {"C 2p": 93, "H 1s": 1, "Si 3p": 1, "the rest": 5}, "shares_of_the_highest_filled_state_percent": {"C 2p": 85, "O 2p": 12, "H 1s": 1, "the rest": 1}, "shares_of_the_lowest_empty_state_percent": {"C 2p": 92, "Si 3p": 1, "H 1s": 1, "the rest": 5}}, "structure": {"cell": {"a": 7.77, "b": 8.426, "c": 11.472, "beta": 108.79}, "sites": [["H", "2a", 0.0375, 0, 0.2307], ["H", "2a", 0.0634, 0.2048, 0.7243], ["H", "2a", 0.0351, 0.9155, 0.4437], ["H", "2a", 0.0989, 0.201, 0.1166], ["H", "2a", 0.1393, 0.5432, 0.9091], ["H", "2a", 0.1626, 0.7047, 0.1651], ["H", "2a", 0.1261, 0.7321, 0.509], ["H", "2a", 0.1921, 0.4453, 0.7872], ["H", "2a", 0.2074, 0.1564, 0.4282], ["H", "2a", 0.2468, 0.4493, 0.0898], ["H", "2a", 0.2506, 0.8517, 0.4376], ["H", "2a", 0.2818, 0.432, 0.3924], ["H", "2a", 0.2961, 0.0317, 0.0006], ["H", "2a", 0.3866, 0.7587, 0.9609], ["H", "2a", 0.3942, 0.1366, 0.214], ["H", "2a", 0.4386, 0.8655, 0.7167], ["H", "2a", 0.4479, 0.0871, 0.8674], ["H", "2a", 0.451, 0.602, 0.5672], ["Si", "2a", 0.2703, 0.9524, 0.6457], ["C", "2a", 0.0281, 0.094, 0.759], ["C", "2a", 0.0605, 0.8122, 0.7826], ["C", "2a", 0.0642, 0.3104, 0.153], ["C", "2a", 0.0992, 0.5948, 0.1789], ["C", "2a", 0.1057, 0.5338, 0.8093], ["C", "2a", 0.1093, 0.9542, 0.7374], ["C", "2a", 0.1451, 0.4521, 0.136], ["C", "2a", 0.1612, 0.8542, 0.4942], ["C", "2a", 0.2825, 0.2278, 0.507], ["C", "2a", 0.3243, 0.3857, 0.4855], ["C", "2a", 0.3327, 0.1629, 0.6239], ["C", "2a", 0.3747, 0.9584, 0.077], ["C", "2a", 0.4183, 0.4802, 0.5824], ["C", "2a", 0.4237, 0.8029, 0.0546], ["C", "2a", 0.4263, 1.0159, 0.1953], ["C", "2a", 0.4304, 0.2608, 0.7255], ["C", "2a", 0.4749, 0.4205, 0.704], ["C", "2a", 0.4826, 0.207, 0.8489], ["O", "2a", 0.1424, 0.679, 0.7586]], "relaxed_in": "r²SCAN+rVV10", "starting_structure": "a measured one from the Crystallography Open Database"}, "ground_state": {"method": "r²SCAN+rVV10", "program": "our DFT code", "energy_above_hull_meV_per_atom": 211, "magnetic_order": "none"}, "run_times": {"this_property": ["Our DFT code, r²SCAN+rVV10 single point with density of states (76 atoms, 36 k-points, 280-point k-mesh for the density of states): 6.6 min on 16 vCPUs (Intel Xeon)."]}}